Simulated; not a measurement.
{"formula": "Sc2NiIr5B2", "space_group": "P4/mbm", "property": "orbital make-up of the electronic states", "method": {"name": "r²SCAN, with Löwdin's projections of the states", "program": "our DFT code", "known_error": "In our tests on 61 crystals, our DFT code and VASP agreed within 0.05 eV on a centre and 1 point on a share nine times in ten, but another choice of orbitals often changes a share by 10 to 60% of itself, and typically moves a centre by 0.1 eV, or by 0.3 for an early metal's d and 0.7 for a metal's p."}, "notes": ["Our DFT code projects the states on free atoms' orbitals, made orthogonal by Löwdin's method, and our own script averages over energy, so counts and shares are approximate.", "A shell's centre is the mean energy of the middle 80% of its filled states, over all its element's atoms, and its marks are the means around their 10% and 90% points. Its count includes its share of the bonds, so a formally empty shell has one too.", "Energies are from the Fermi level, and states are counted down to −12 eV, or −17 for Sc 3d and B 2p. A shell may have gaps between its marks, so its centre is a mean and needn't be a level. Weight in a distant band can pull a mark far out, and the centre too.", "Densities of states are of both spins, and are converged to about 5%, except beside narrow peaks and in dips. Those at the Fermi level are averaged over about 0.1 eV, so beside a steep edge they take in its tail.", "The rest of the states lies in shells that aren't named, such as most elements' outer s, or in no orbital, as between the atoms. Most metals' empty p shells aren't projected on, so their neighbours' counts and shares take in part of that weight.", "The d shell of Sc is wide enough to take in part of the neighbours' states, so its weight in the filled states and at the Fermi level can be too high.", "These states are calculated without spin–orbit coupling, which would split Ir 5d.", "The remaining notes are on the crystal's structure and ground state.", "r²SCAN can give a metal moments that are too large, or that the real one lacks, and can choose the wrong order."], "structure": {"cell": {"a": 9.354, "c": 2.988}, "sites": [["Sc", "4g", 0.1766, 0.6766, 0], ["Ni", "2a", 0, 0, 0], ["Ir", "2c", 0, 0.5, 0.5], ["Ir", "8j", 0.0693, 0.2147, 0.5], ["B", "4g", 0.3734, 0.8734, 0]], "relaxed_in": "r²SCAN", "starting_structure": "a calculated one from the Materials Project"}, "values": {"filled_shells": {"Sc 3d": {"electrons_per_atom": 1.8, "centre_eV": -3.17, "lower_mark_eV": -6.5, "upper_mark_eV": -0.7}, "Ni 3d": {"electrons_per_atom": 8.6, "centre_eV": -2.15, "lower_mark_eV": -4.3, "upper_mark_eV": -0.6}, "Ir 5d": {"electrons_per_atom": 7.9, "centre_eV": -3.64, "lower_mark_eV": -6.4, "upper_mark_eV": -1.3}, "B 2p": {"electrons_per_atom": 2.6, "centre_eV": -5.39, "lower_mark_eV": -7.8, "upper_mark_eV": -1.7}}, "states_at_the_fermi_level_per_eV_per_atom": 0.31, "mean_states_per_eV_per_atom_in_ranges_from_the_fermi_level": {"−1.5 to 0 eV": 0.68, "−0.3 to 0 eV": 0.38, "0 to 0.3 eV": 0.33, "0 to 1.5 eV": 0.45}, "shares_at_the_fermi_level_percent": {"Ir 5d": 40, "Ni 3d": 27, "Sc 3d": 15, "B 2p": 5, "the rest": 13}, "states_at_the_fermi_level_per_eV_per_atom_of_its_element": {"Sc 3d": 0.23, "Ni 3d": 0.86, "Ir 5d": 0.25, "B 2p": 0.083}}, "ground_state": {"method": "r²SCAN", "program": "our DFT code", "energy_above_hull_meV_per_atom": 28, "magnetic_order": "antiferromagnetic"}, "notes_on_the_results": {"notes": ["Within 1.5 eV of the Fermi level the density of states, per eV and atom and averaged over about 0.1 eV, is highest (1.02) at −1.40 eV. Within 1.5 eV of the Fermi level it is lowest (0.26) at +0.80 eV."]}, "run_times": {"this_property": ["Our DFT code, r²SCAN single point with density of states (40 atoms, 96 k-points, 539-point k-mesh for the density of states, spin-polarised): 4.7 min on 16 vCPUs (AMD EPYC)."]}}